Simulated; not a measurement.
{"formula": "LaRhBi2", "space_group": "P4/nmm", "property": "plasma frequency and Fermi velocity", "method": {"name": "r²SCAN+rVV10", "program": "The DFT code and BoltzTraP2 26.3.1", "known_error": "In our tests on 28 metals, its plasma frequencies missed the measured ones by 13% in the median and were mostly too high, most of all in the magnets Fe and FeSn, at 1.7 and 2.6 times the measured."}, "notes": ["BoltzTraP2 interpolated the bands from 1575 irreducible k-points. The sums over the Fermi surface are at 300 K, without spin–orbit coupling. The plasma frequency is Drude's, unscreened. All electrons are taken to have one mean free path λ, which isn't calculated. Correlations that make electrons heavier are left out.", "These are the figures of the magnetic order that is given, and can change much with that order.", "The remaining notes are on the crystal's structure and ground state.", "The magnetic orders were compared without spin–orbit coupling, which is strong on Rh, and can change which is lowest."], "caution": "The crystal's structure or ground state is in some doubt; see the notes after the results.", "structure": {"origin_choice": 2, "cell": {"a": 4.6, "c": 10.019}, "sites": [["La", "2c", 0.25, 0.25, 0.2356], ["Rh", "2a", 0.75, 0.25, 0], ["Bi", "2b", 0.75, 0.25, 0.5], ["Bi", "2c", 0.25, 0.25, 0.8499]], "relaxed_in": "r²SCAN+rVV10", "starting_structure": "a calculated one from the Alexandria database"}, "values": {"plasma_frequency_eV": 4.27, "rms_fermi_velocity_1e5_m_per_s": 5.91, "resistivity_times_mean_free_path_1e-16_ohm_m2": 17.5, "lowest_plasma_frequency_eV": 2.87, "highest_plasma_frequency_eV": 4.83, "resistivity_times_mean_free_path_along_best_axis_1e-16_ohm_m2": 14.2, "resistivity_times_mean_free_path_along_worst_axis_1e-16_ohm_m2": 32.2, "spin_polarisation_of_current_percent": 16}, "ground_state": {"method": "r²SCAN+rVV10", "program": "dft", "energy_above_hull_meV_per_atom": 21, "magnetic_order": "ferromagnetic", "kind_of_order_is_decided_in_this_method": false}, "notes_on_the_results": {"notes": ["The plasma frequency is 4.83 eV in the ab plane and 2.87 along c, with a root mean square of 4.27.", "The resistivity times λ is 14.2 × 10⁻¹⁶ Ω m² in the ab plane and 32.2 along c, with a harmonic mean of 17.5.", "The mean plasma frequency is 3.26 eV for the majority spin and 2.77 eV for the minority spin, which add in squares. In these sums the two spins have 0.28 and 0.25 states per eV and atom, with root-mean-square velocities of 6.18 and 5.59 × 10⁵ m/s. With one relaxation time, the current's spin polarisation is 16%, in favour of the majority spin.", "The remaining notes are on the crystal's structure and ground state.", "The magnetic order is undecided, since the lowest states are too close to rank with confidence. DFT often gives a metal weak moments that the real one lacks, so this one's may not be real."]}, "run_times": {"this_property": ["r²SCAN+rVV10 single point with band energies, 10 runs (8 atoms, 512 k-points, spin-polarised): from 16 s (bands at 50 k-points) to 52 s (bands at 320 k-points) on 16 vCPUs (AMD EPYC), summing to 5.8 min.", "BoltzTraP2, band interpolation and Boltzmann transport, 5 runs (8 atoms, 13 bands): from 7 s (50 irreducible k-points) to 28 s (1,575 irreducible k-points) on 4 vCPUs (AMD EPYC), summing to 65 s.", "Together these used 96 vCPU-minutes."]}}